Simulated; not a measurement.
{"formula": "LaMoO4F", "space_group": "C2/m", "property": "lattice thermal conductivity", "of": {"temperature_K": 300}, "method": {"name": "the phonons' Boltzmann equation with three-phonon, four-phonon and isotope scattering, and wave-like tunnelling between branches, on forces from r²SCAN", "program": "The DFT code, phono3py 4.13 and FourPhonon 1.3, with our own scripts for the force constants", "known_error": "In our tests near 300 K, some in PBEsol, crystals that were too anharmonic for this method or had imaginary modes came out at 0.3 to 4 times the measured value."}, "notes": ["The crystal is taken as perfectly ordered, and any mixing of its elements on one kind of site, as in a solid solution, would usually lower the conductivity, and greatly if their masses differ widely.", "An element's sites are numbered in the order in which the structure lists them.", "Wavevectors q are in the reciprocal axes of the conventional cell.", "The remaining notes are on the crystal's structure and ground state.", "In a wide-gap oxide of Ti, V, Nb, Ta, Mo or W, the gap in r²SCAN is typically 0 to 15% below the measured edge of absorption, by our tests."], "caution": "Some of these results are doubtful; see the notes after them.", "values": {"conductivity_W_per_m_K": null}, "structure": {"cell": {"a": 9.975, "b": 7.667, "c": 7.151, "beta": 107.74}, "sites": [["La", "4i", 0.2054, 0, 0.1101], ["Mo", "4i", 0.3501, 0, 0.7249], ["O", "4i", 0.2674, 0, 0.4719], ["O", "4i", 0.4671, 0, 0.2251], ["O", "8j", 0.2033, 0.3195, 0.157], ["F", "4i", 0.013, 0, 0.8248]], "relaxed_in": "r²SCAN", "starting_structure": "a calculated one from the Alexandria database"}, "ground_state": {"method": "r²SCAN", "program": "dft", "energy_above_hull_meV_per_atom": 29, "magnetic_order": "none"}, "notes_on_the_results": {"notes": ["The conductivity isn't settled, since the calculation gives its phonons a mean width of 18.2% of their frequencies, counting none as over 100%, which is too wide for the method, whose limit is 8%. That width may be the method's error, since the crystal has stiff bonds, with phonons up to 985 cm⁻¹, and where such bonds swing, as in a molecular ion, this method can overstate four-phonon scattering. Without four-phonon scattering, whose calculated rates are unsure once they are so high, the mean width would be 5.2%. The fitted force constants give no imaginary phonon.", "The solution itself came to 0.69 W/(m K), as a mean over directions. That and the figures below may be far off, and count as no values. In our tests, crystals that were too anharmonic mostly came out at 0.4 to 0.9 times their measured conductivities, but CuI at 4 times. The force constants were fitted to the forces in 100 randomly displaced supercells, with Born charges found by perturbation theory with r²SCAN.", "By direction, the solution came to 0.73 W/(m K) along a, 0.56 along b and 0.76 along c, and its principal values are 0.56, 0.71 and 0.80. The lowest lies along b.", "The heat capacity is 1.76 MJ/(m³ K). In displacements as large as classical thermal motion's, the cubic forces are 15% of the harmonic ones. The strongest bonds set that figure, which says little of a loosely held atom. Over all the modes, most of which carry little heat, the phonons' widths are on average 18.2% of their frequencies, and would be 5.2% without four-phonon scattering. Four-phonon collisions make 52% of the scattering of those that carry the heat.", "Half of the heat is carried by phonons below 89 cm⁻¹, and nine tenths below 784, in a spectrum that reaches 985 and whose widest gap runs from 435 to 772. Half is carried by free paths of over 0.84 nm, in modes that hold 5.4% of the heat capacity. Half is carried by phonons that are faster than 1.8 km/s, and half by those that live longer than 0.50 ps. These medians follow whichever modes still carry the heat, so more scattering can raise them.", "By frequency, in steps of 100 cm⁻¹ from zero, the shares of the heat are 56, 16, 4, 11, 3, 0, 0, 2 and 6%, with 2% above 900. By branch, counted from the lowest at each wavevector, the first 6 carry 8, 13, 12, 8, 3 and 3%, and the other 36 together 51%.", "These are the 8 modes with the largest shares of the heat on this mesh of 630 wavevectors, each with its number of equivalent wavevectors, its frequency, speed and lifetime, and their joint share: branch 2 at q = (1/5, 0, 0), ×2, 13 cm⁻¹, 2.0 km/s, 15 ps, 2.4%; branch 4 at q = (1/5, 0, 0), ×2, 36 cm⁻¹, 5.0 km/s, 1.2 ps, 1.1%; branch 2 at q = (2/5, 1/7, 2/9), ×4, 43 cm⁻¹, 3.8 km/s, 1.3 ps, 0.8%; branch 3 at q = (2/5, 0, 1/9), ×2, 37 cm⁻¹, 2.8 km/s, 4.4 ps, 0.8%; branch 4 at q = (1/5, 1/7, 0), ×4, 40 cm⁻¹, 3.6 km/s, 0.65 ps, 0.5%; branch 2 at q = (2/5, 1/7, 1/9), ×4, 37 cm⁻¹, 2.5 km/s, 1.9 ps, 0.5%; branch 1 at q = (0, 0, 1/9), ×2, 7 cm⁻¹, 1.4 km/s, 8.5 ps, 0.5%; branch 2 at q = (1/5, 0, 1/9), ×2, 24 cm⁻¹, 2.9 km/s, 2.0 ps, 0.5%. The modes nearest Γ also stand for the longer waves that the mesh misses, so their shares, and those of the lowest frequencies, depend on the mesh. The four-phonon rates are sampled at random, so the lifetime and share of a mode that is scattered mostly that way can be far off.", "It would be 109% higher without four-phonon scattering, the same with one isotope of each element, and the same by relaxation times, which treat every collision as resisting the flow. The rise without four-phonon scattering is more than those collisions' share suggests, partly since it rests on modes with little other scattering, which are sampled coarsely. Tunnelling between modes gives 62% of it, or 0.43 W/(m K), which is left out of the shares of the heat above. In grains of 100 nm, whose walls scatter every phonon, it is 0.69 W/(m K), or 100% as much. That includes 0.43 W/(m K) of tunnelling, which was calculated again with the walls' scattering added to the modes' widths. Of the heat in those grains, tunnelling aside, half is carried below 90 cm⁻¹ and nine tenths below 787, and the lowest three branches carry 33%. With tunnelling, the conductivity within such a grain is 0.72 W/(m K) along a, 0.56 along b and 0.76 along c. Tunnelling isn't calculated again for the mean values without four-phonon scattering and with one isotope of each element, but is held at 0.43 W/(m K).", "By the fitted force constants, the lowest optical mode at Γ is 35 cm⁻¹, moving the atoms mostly along b, with 89% of its kinetic energy on F; and the lowest mode of the waves that double the cell, at the zone-boundary point q = (1, 0, 0), is 24 cm⁻¹, moving the atoms mostly along b, with 41% of its kinetic energy on La, 33% on Mo and 25% on O (12% on O1). Under 40 cm⁻¹ the fit can be off by tens of cm⁻¹, and can hide a weak instability. A mode can be low because its atoms are heavy, so these shares needn't show which atom is held most loosely.", "At 300 K its phonons are strongly damped. Heat then also shifts their frequencies, which is left out, and can change the value by a third or more. The widths and the four-phonon share may be too high, and the conductivity too low, since the crystal has stiff bonds, with phonons up to 985 cm⁻¹, and where such bonds swing, as in a molecular ion, this method can overstate four-phonon scattering.", "A separate calculation of its harmonic spectrum, by frozen waves, found no imaginary mode at its own wavevectors.", "The remaining notes are on the crystal's structure and ground state.", "Another structure of this formula, one built by analogy with a form of SmMoO₄F, in space group P2_1/c, lies 19 meV per atom below the crystal."]}, "run_times": {"this_property": ["Drawing of randomly displaced supercells: 3 s on 4 vCPUs (AMD EPYC).", "r²SCAN single point, 56 runs: from 9 s (70 atoms, 4 k-points) to 21 s (70 atoms, 2×2×2 k-mesh) on 16 vCPUs, summing to 11 min.", "r²SCAN single point, 48 runs: from 13 s (56 atoms, 2 k-points) to 34 s (42 atoms, 2×2×2 k-mesh) on 4 vCPUs (AMD EPYC), summing to 19 min.", "r²SCAN DFPT permittivity and Born charges with their ground state (14 atoms, 45 k-points, further k-points of its own for the field's response): 16 s on 16 vCPUs (AMD EPYC).", "phono3py and FourPhonon, phonon Boltzmann transport with three-phonon scattering and randomly sampled four-phonon processes, after a fit of force constants to given forces (14 atoms, 630 three-phonon q-points): 6.0 min on 16 vCPUs (AMD EPYC).", "Together these used 6.0 vCPU-hours."]}}